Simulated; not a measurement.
{"material": "amorphous B₀.₉Ca₀.₁O₁.₄₅ on GaSb", "family": "amorphous insulators on silicon, germanium and other cubic channels", "design": {"channel": "GaSb", "host": "B", "guest": "Ca", "share": 0.1, "nitrogen": 0}, "what": "one periodic stack of amorphous B₀.₉Ca₀.₁O₁.₄₅ and GaSb(001), with two interfaces", "formula": "Ca8Ga48B72O128Sb40", "method": "A stack is periodic, with two abrupt interfaces on GaSb(001), and has no native oxide, interlayer, hydrogen or fixed charge. Both of the channel's faces end in Ga. The insulator has just enough extra anions to take the electrons of the faces' cut bonds. The insulator was melted and quenched between the faces by the learned potential PET-MAD, with every mass set to 25 u, under restraints that keep the channel whole, its back bonds free of anions, the anions apart and the film unpolarised. Then r²SCAN relaxed it for up to about eight steps at one k-point, with the channel's inner planes held, and lined up the two sides by the potentials at their atoms. The insulator's edges are medians over 6 cells of the glass alone, which PET-MAD quenched and r²SCAN relaxed. They are from PBE0 with 1/ε∞ of exact exchange, in one snapshot of PET-MAD's zero-point and 300 K vibrations. The channel's edges are HSE06's at r²SCAN's lattice, with the valence edge raised as spin–orbit coupling raises r²SCAN's. The code is our DFT code, but for the channel's lattice and spin–orbit shift and the glass's ε∞, which are VASP's.", "check_against_measurements": {"summary": "This method failed its check, against internal photoemission from one group on 12 channels and photoemission from seven groups on silicon. Between channels, a change in the insulator's conduction edge over the channel's valence edge was 0.68 eV off (root mean square), where 0.5 was allowed and predicting no change gives 0.70. A change of insulator was 0.69 eV off for electrons, against 0.64, and 0.87 for holes, against 0.92. Without silica, both were about twice as far off as predicting no change. Against internal photoemission, the conduction edges of insulators other than silica lay 0.5 eV too low on silicon, on average, and 0.5 eV too high on germanium. Barriers for holes were 0.7 eV too high on average, and Al₂O₃'s and HfO₂'s on silicon 0.9 to 2.3 eV too high. Nine of the alloy channels weren't compared, SiGe among them. The channel's gap, which the barrier for electrons subtracts, is unchecked, as are the density, the permittivity and the bonds.", "properties": {}}, "caveats": ["The potential feels no long-range field, and it sets where the ions near the interface end up, and so the interface's dipole. Melting eight pairs again in r²SCAN moved their mean barriers by up to 0.7 eV, and the standard errors leave that out.", "A stack has a gap if r²SCAN gives it over 0.3 eV at its one k-point. The others are averaged in, and the mean is unsound if they are the majority.", "By our own rule, a cell is partly crystallised if its cations' strongest Bragg peak is over half a perfect crystal's. Glassy ones have 0.15 to 0.4 of it, and some lie between.", "The hybrid's gaps of these glasses can miss those of real films by about 2 eV either way. Silica's is 9.9 eV against a measured 8.9 (Afanas'ev and Stesmans, 2000)."], "this_stack": {"electron_barrier_ev": 4.193, "hole_barrier_ev": 4.763, "r2scan_gap_at_one_k_point_ev": 1.226}, "mean_of_all_stacks": {"electron_barrier_ev": 3.424, "hole_barrier_ev": 5.532, "percent_with_a_gap": 90.0}, "partly_crystallised": false, "strongest_bragg_peak_of_the_cations": 0.12, "mean_atom_of_the_channel_faces": {"bonds_to_insulator_anions": 1.938, "bonds_to_insulator_cations": 0.0, "bonds_along_the_face": 0.0, "share_with_under_four_bonds": 0.062}, "largest_force_left_ev_angstrom": 0.175, "quench_ps": 14.1, "structure_from_learned_potential": {"lattice_angstrom": [[12.272, 0.0, 0.0], [0.0, 12.272, 0.0], [0.0, 0.0, 37.435]], "sites_fractional": [["Ga", 0.0058, 0.9894, 0.4128], ["Ga", 0.2615, 0.2736, 0.4116], ["Ga", 0.0167, 0.5252, 0.4061], ["Ga", 0.2786, 0.7776, 0.3968], ["Ga", 0.4617, 0.9652, 0.408], ["Ga", 0.7427, 0.2375, 0.414], ["Ga", 0.5304, 0.5313, 0.4117], ["Ga", 0.7435, 0.7391, 0.404], ["Sb", 0.1231, 0.3757, 0.3688], ["Sb", 0.3684, 0.1265, 0.3716], ["Sb", 0.1194, 0.8776, 0.3652], ["Sb", 0.383, 0.6178, 0.3668], ["Sb", 0.6252, 0.374, 0.3729], ["Sb", 0.8728, 0.1165, 0.3726], ["Sb", 0.6223, 0.8787, 0.3675], ["Sb", 0.8724, 0.6198, 0.3646], ["Ga", 0.996, 0.2472, 0.3298], ["Ga", 0.2507, 0.0035, 0.3276], ["Ga", 0.9979, 0.7477, 0.3264], ["Ga", 0.2478, 0.4968, 0.3276], ["Ga", 0.4974, 0.2485, 0.3302], ["Ga", 0.7499, 0.0012, 0.328], ["Ga", 0.5018, 0.7509, 0.327], ["Ga", 0.7456, 0.4925, 0.3274], ["Sb", 0.125, 0.125, 0.2868], ["Sb", 0.375, 0.375, 0.2868], ["Sb", 0.125, 0.625, 0.2868], ["Sb", 0.375, 0.875, 0.2868], ["Sb", 0.625, 0.125, 0.2868], ["Sb", 0.875, 0.375, 0.2868], ["Sb", 0.625, 0.625, 0.2868], ["Sb", 0.875, 0.875, 0.2868], ["Ga", 0.0, 0.0, 0.2459], ["Ga", 0.25, 0.25, 0.2459], ["Ga", 0.0, 0.5, 0.2459], ["Ga", 0.25, 0.75, 0.2459], ["Ga", 0.5, 0.0, 0.2459], ["Ga", 0.75, 0.25, 0.2459], ["Ga", 0.5, 0.5, 0.2459], ["Ga", 0.75, 0.75, 0.2459], ["Sb", 0.125, 0.375, 0.2049], ["Sb", 0.375, 0.125, 0.2049], ["Sb", 0.125, 0.875, 0.2049], ["Sb", 0.375, 0.625, 0.2049], ["Sb", 0.625, 0.375, 0.2049], ["Sb", 0.875, 0.125, 0.2049], ["Sb", 0.625, 0.875, 0.2049], ["Sb", 0.875, 0.625, 0.2049], ["Ga", 0.0, 0.25, 0.1639], ["Ga", 0.25, 0.0, 0.1639], ["Ga", 0.0, 0.75, 0.1639], ["Ga", 0.25, 0.5, 0.1639], ["Ga", 0.5, 0.25, 0.1639], ["Ga", 0.75, 0.0, 0.1639], ["Ga", 0.5, 0.75, 0.1639], ["Ga", 0.75, 0.5, 0.1639], ["Sb", 0.125, 0.125, 0.1229], ["Sb", 0.375, 0.375, 0.1229], ["Sb", 0.125, 0.625, 0.1229], ["Sb", 0.375, 0.875, 0.1229], ["Sb", 0.625, 0.125, 0.1229], ["Sb", 0.875, 0.375, 0.1229], ["Sb", 0.625, 0.625, 0.1229], ["Sb", 0.875, 0.875, 0.1229], ["Ga", 0.997, 0.0022, 0.0839], ["Ga", 0.253, 0.2508, 0.0825], ["Ga", 0.0051, 0.496, 0.0826], ["Ga", 0.2553, 0.7432, 0.0805], ["Ga", 0.505, 0.9956, 0.0809], ["Ga", 0.7549, 0.2422, 0.0813], ["Ga", 0.4969, 0.4998, 0.0783], ["Ga", 0.7474, 0.748, 0.0827], ["Sb", 0.1264, 0.37, 0.0409], ["Sb", 0.3868, 0.1341, 0.0425], ["Sb", 0.1255, 0.8808, 0.0461], ["Sb", 0.3658, 0.6189, 0.0337], ["Sb", 0.6249, 0.3582, 0.0411], ["Sb", 0.8746, 0.1093, 0.0385], ["Sb", 0.6251, 0.8641, 0.0394], ["Sb", 0.8777, 0.622, 0.0446], ["Ga", 0.014, 0.2294, 0.002], ["Ga", 0.2252, 0.0379, 0.0116], ["Ga", 0.9905, 0.7653, 0.0084], ["Ga", 0.258, 0.4618, 0.9927], ["Ga", 0.5331, 0.2157, 0.9955], ["Ga", 0.7813, 0.9525, 0.9975], ["Ga", 0.474, 0.7704, 0.9957], ["Ga", 0.7403, 0.5017, 0.0077], ["B", 0.0922, 0.6621, 0.4583], ["O", 0.1668, 0.0964, 0.7113], ["B", 0.3509, 0.2148, 0.632], ["O", 0.5151, 0.8614, 0.5064], ["O", 0.9886, 0.4799, 0.951], ["O", 0.1636, 0.4791, 0.5194], ["O", 0.355, 0.259, 0.5981], ["B", 0.3611, 0.4539, 0.4484], ["O", 0.0662, 0.5659, 0.7365], ["O", 0.9897, 0.9383, 0.8269], ["Ca", 0.7479, 0.2542, 0.5022], ["O", 0.182, 0.4523, 0.9488], ["O", 0.4516, 0.8564, 0.8284], ["B", 0.3878, 0.9013, 0.7985], ["O", 0.0215, 0.1963, 0.4751], ["B", 0.7058, 0.8134, 0.5614], ["O", 0.9748, 0.6111, 0.7884], ["Ca", 0.2343, 0.3309, 0.9], ["O", 0.7327, 0.7138, 0.7057], ["O", 0.4498, 0.9763, 0.6017], ["B", 0.5993, 0.7185, 0.4563], ["B", 0.5086, 0.6024, 0.6521], ["B", 0.1974, 0.2056, 0.7166], ["O", 0.2696, 0.8823, 0.806], ["O", 0.9176, 0.6709, 0.716], ["B", 0.2298, 0.008, 0.7072], ["O", 0.9064, 0.5062, 0.5656], ["O", 0.9865, 0.0972, 0.8969], ["B", 0.6241, 0.062, 0.4622], ["O", 0.6115, 0.8281, 0.4528], ["B", 0.6189, 0.6379, 0.9623], ["O", 0.1978, 0.2367, 0.4535], ["O", 0.1772, 0.91, 0.6998], ["O", 0.9051, 0.9346, 0.9195], ["B", 0.2605, 0.285, 0.5805], ["O", 0.0707, 0.2662, 0.8801], ["B", 0.0117, 0.8328, 0.815], ["B", 0.7919, 0.0946, 0.5667], ["O", 0.4764, 0.0322, 0.8545], ["O", 0.3624, 0.379, 0.4215], ["B", 0.4567, 0.0179, 0.5684], ["O", 0.5239, 0.8766, 0.8871], ["O", 0.0685, 0.9949, 0.9438], ["O", 0.9346, 0.2694, 0.6917], ["O", 0.5121, 0.504, 0.8788], ["B", 0.7145, 0.0585, 0.7892], ["B", 0.7648, 0.903, 0.7528], ["B", 0.8354, 0.314, 0.684], ["O", 0.3874, 0.7435, 0.7123], ["B", 0.9105, 0.4088, 0.9601], ["B", 0.7667, 0.5263, 0.9295], ["B", 0.5606, 0.7414, 0.5195], ["O", 0.8113, 0.7835, 0.572], ["O", 0.3331, 0.7985, 0.5171], ["B", 0.944, 0.6417, 0.8216], ["B", 0.4091, 0.8799, 0.5221], ["O", 0.7826, 0.9703, 0.7816], ["O", 0.7341, 0.6523, 0.8619], ["O", 0.7498, 0.0609, 0.5957], ["O", 0.6181, 0.2803, 0.6633], ["O", 0.1269, 0.1338, 0.9854], ["B", 0.0484, 0.689, 0.9419], ["Ca", 0.509, 0.5113, 0.5154], ["O", 0.6652, 0.9898, 0.4867], ["O", 0.1616, 0.257, 0.5951], ["O", 0.623, 0.6541, 0.4264], ["B", 0.4304, 0.3538, 0.9516], ["O", 0.9714, 0.8851, 0.4446], ["B", 0.6404, 0.2856, 0.7004], ["O", 0.0944, 0.7387, 0.7077], ["O", 0.3718, 0.9116, 0.923], ["B", 0.0261, 0.6593, 0.7214], ["B", 0.0367, 0.2551, 0.6801], ["O", 0.2543, 0.0133, 0.9621], ["O", 0.1092, 0.6353, 0.4234], ["O", 0.0568, 0.4311, 0.7816], ["B", 0.5607, 0.2005, 0.5717], ["O", 0.3924, 0.9674, 0.5422], ["O", 0.655, 0.8969, 0.5776], ["B", 0.9282, 0.7865, 0.4514], ["B", 0.0694, 0.1745, 0.8985], ["B", 0.4802, 0.9318, 0.9164], ["B", 0.0916, 0.5112, 0.9406], ["O", 0.9569, 0.4677, 0.4471], ["O", 0.7494, 0.5394, 0.679], ["B", 0.6502, 0.3766, 0.5483], ["O", 0.6656, 0.157, 0.4504], ["O", 0.5862, 0.4494, 0.5713], ["B", 0.7007, 0.9531, 0.6087], ["Ca", 0.4464, 0.1889, 0.7528], ["O", 0.6795, 0.5961, 0.9336], ["O", 0.451, 0.3179, 0.8664], ["O", 0.9546, 0.7521, 0.83], ["O", 0.0155, 0.1365, 0.8114], ["O", 0.2714, 0.4799, 0.4675], ["O", 0.402, 0.4036, 0.9198], ["B", 0.4387, 0.9973, 0.6957], ["O", 0.8113, 0.2944, 0.8295], ["O", 0.7529, 0.2915, 0.7068], ["O", 0.3268, 0.597, 0.5167], ["O", 0.6038, 0.265, 0.5457], ["B", 0.2644, 0.4323, 0.8208], ["O", 0.8008, 0.4606, 0.9594], ["B", 0.3325, 0.9315, 0.9566], ["O", 0.3399, 0.0121, 0.7124], ["O", 0.5099, 0.109, 0.5585], ["B", 0.6057, 0.4922, 0.6046], ["O", 0.9958, 0.7107, 0.4703], ["O", 0.5124, 0.2805, 0.9526], ["O", 0.9052, 0.5699, 0.846], ["O", 0.576, 0.2274, 0.6062], ["O", 0.5681, 0.674, 0.4874], ["B", 0.1563, 0.2186, 0.6295], ["B", 0.8477, 0.8251, 0.6038], ["O", 0.1598, 0.1534, 0.9218], ["B", 0.9868, 0.01, 0.9194], ["B", 0.1761, 0.3736, 0.5301], ["O", 0.7935, 0.8939, 0.6242], ["O", 0.4202, 0.8452, 0.766], ["B", 0.1653, 0.8152, 0.7168], ["O", 0.1219, 0.2811, 0.7028], ["B", 0.7258, 0.232, 0.8295], ["O", 0.0996, 0.2958, 0.5233], ["B", 0.8361, 0.4334, 0.5666], ["O", 0.2664, 0.3444, 0.5499], ["O", 0.822, 0.5171, 0.8993], ["O", 0.3682, 0.8599, 0.4227], ["O", 0.7314, 0.1216, 0.8174], ["B", 0.4834, 0.9202, 0.8553], ["B", 0.9232, 0.8473, 0.9414], ["O", 0.5953, 0.6548, 0.6679], ["B", 0.5105, 0.9711, 0.6327], ["O", 0.2515, 0.1872, 0.6464], ["B", 0.8291, 0.7346, 0.7221], ["O", 0.0694, 0.6902, 0.568], ["O", 0.0776, 0.6947, 0.9767], ["O", 0.9732, 0.7583, 0.9269], ["B", 0.0204, 0.2817, 0.4985], ["O", 0.6624, 0.7526, 0.5349], ["B", 0.235, 0.5494, 0.496], ["B", 0.3711, 0.6954, 0.5245], ["O", 0.8311, 0.1308, 0.5385], ["B", 0.3638, 0.6356, 0.6991], ["O", 0.6198, 0.0989, 0.9854], ["O", 0.8261, 0.7538, 0.4437], ["O", 0.3693, 0.8781, 0.9858], ["O", 0.2174, 0.4254, 0.8508], ["B", 0.0122, 0.7371, 0.5903], ["O", 0.1044, 0.084, 0.4306], ["O", 0.4422, 0.203, 0.6519], ["O", 0.4055, 0.0212, 0.7953], ["B", 0.0285, 0.5285, 0.7705], ["O", 0.9321, 0.3533, 0.4963], ["O", 0.6192, 0.975, 0.6349], ["B", 0.621, 0.0237, 0.9585], ["B", 0.8145, 0.5859, 0.8683], ["Ca", 0.9847, 0.3238, 0.8276], ["O", 0.095, 0.6074, 0.9218], ["O", 0.4749, 0.6926, 0.5404], ["O", 0.5668, 0.2821, 0.7254], ["O", 0.7672, 0.3558, 0.5636], ["O", 0.3715, 0.372, 0.9823], ["B", 0.0008, 0.0398, 0.8184], ["O", 0.3095, 0.4362, 0.791], ["O", 0.304, 0.5669, 0.7167], ["B", 0.1481, 0.0764, 0.9501], ["Ca", 0.5732, 0.6696, 0.8833], ["B", 0.61, 0.0071, 0.7373], ["O", 0.6384, 0.6051, 0.9959], ["Ca", 0.2165, 0.4289, 0.739], ["O", 0.2809, 0.2438, 0.7347], ["B", 0.1986, 0.8375, 0.7842], ["B", 0.7575, 0.4681, 0.6511], ["O", 0.5405, 0.7129, 0.9541], ["O", 0.66, 0.415, 0.5133], ["O", 0.818, 0.3233, 0.4466], ["B", 0.446, 0.0805, 0.8229], ["O", 0.6252, 0.2666, 0.844], ["O", 0.5238, 0.035, 0.7163], ["O", 0.4077, 0.6139, 0.6653], ["O", 0.7089, 0.4867, 0.6186], ["Ca", 0.0076, 0.5838, 0.5224], ["O", 0.9199, 0.3074, 0.9721], ["O", 0.6257, 0.0741, 0.7664], ["O", 0.0582, 0.218, 0.646], ["O", 0.709, 0.9585, 0.9552], ["O", 0.4446, 0.9595, 0.6624], ["O", 0.4604, 0.5058, 0.4546], ["B", 0.6926, 0.6346, 0.6836], ["B", 0.5169, 0.2598, 0.8437], ["B", 0.4653, 0.413, 0.8872], ["O", 0.6778, 0.9224, 0.7305], ["O", 0.4606, 0.1909, 0.8189], ["O", 0.8943, 0.8497, 0.9779], ["B", 0.5459, 0.2365, 0.6409], ["B", 0.1101, 0.1691, 0.4533], ["O", 0.9542, 0.7887, 0.6137], ["O", 0.8363, 0.8202, 0.7462], ["O", 0.2363, 0.8014, 0.749], ["O", 0.8261, 0.3816, 0.6545], ["O", 0.1602, 0.6366, 0.4858], ["B", 0.9015, 0.3826, 0.4605], ["O", 0.52, 0.5403, 0.6215], ["B", 0.5806, 0.9122, 0.4769], ["O", 0.5245, 0.006, 0.4531], ["O", 0.5301, 0.0066, 0.9373], ["O", 0.0909, 0.8183, 0.7893], ["B", 0.3588, 0.7939, 0.7423]]}, "structure_after_r2scan": {"lattice_angstrom": [[12.272, 0.0, 0.0], [0.0, 12.272, 0.0], [0.0, 0.0, 37.435]], "sites_fractional": [["Ga", 0.0074, 0.0004, 0.4124], ["Ga", 0.2633, 0.28, 0.4115], ["Ga", 0.0108, 0.5248, 0.4054], ["Ga", 0.2856, 0.7842, 0.3965], ["Ga", 0.4684, 0.97, 0.4078], ["Ga", 0.7423, 0.242, 0.4151], ["Ga", 0.531, 0.5331, 0.4122], ["Ga", 0.743, 0.7377, 0.4032], ["Sb", 0.1236, 0.3791, 0.3689], ["Sb", 0.3696, 0.1297, 0.3727], ["Sb", 0.1211, 0.88, 0.3667], ["Sb", 0.3844, 0.6209, 0.3673], ["Sb", 0.6237, 0.3747, 0.3736], ["Sb", 0.8735, 0.1239, 0.3729], ["Sb", 0.625, 0.8803, 0.3676], ["Sb", 0.87, 0.6193, 0.3634], ["Ga", 0.998, 0.2504, 0.3294], ["Ga", 0.252, 0.0053, 0.3281], ["Ga", 0.9996, 0.7492, 0.3268], ["Ga", 0.2494, 0.4987, 0.3277], ["Ga", 0.4974, 0.249, 0.3301], ["Ga", 0.7525, 0.0041, 0.3281], ["Ga", 0.5033, 0.7525, 0.3269], ["Ga", 0.7438, 0.4904, 0.327], ["Sb", 0.125, 0.125, 0.2868], ["Sb", 0.375, 0.375, 0.2868], ["Sb", 0.125, 0.625, 0.2868], ["Sb", 0.375, 0.875, 0.2868], ["Sb", 0.625, 0.125, 0.2868], ["Sb", 0.875, 0.375, 0.2868], ["Sb", 0.625, 0.625, 0.2868], ["Sb", 0.875, 0.875, 0.2868], ["Ga", 0.0, 0.0, 0.2459], ["Ga", 0.25, 0.25, 0.2459], ["Ga", 0.0, 0.5, 0.2459], ["Ga", 0.25, 0.75, 0.2459], ["Ga", 0.5, 0.0, 0.2459], ["Ga", 0.75, 0.25, 0.2459], ["Ga", 0.5, 0.5, 0.2459], ["Ga", 0.75, 0.75, 0.2459], ["Sb", 0.125, 0.375, 0.2049], ["Sb", 0.375, 0.125, 0.2049], ["Sb", 0.125, 0.875, 0.2049], ["Sb", 0.375, 0.625, 0.2049], ["Sb", 0.625, 0.375, 0.2049], ["Sb", 0.875, 0.125, 0.2049], ["Sb", 0.625, 0.875, 0.2049], ["Sb", 0.875, 0.625, 0.2049], ["Ga", 0.0, 0.25, 0.1639], ["Ga", 0.25, 0.0, 0.1639], ["Ga", 0.0, 0.75, 0.1639], ["Ga", 0.25, 0.5, 0.1639], ["Ga", 0.5, 0.25, 0.1639], ["Ga", 0.75, 0.0, 0.1639], ["Ga", 0.5, 0.75, 0.1639], ["Ga", 0.75, 0.5, 0.1639], ["Sb", 0.125, 0.125, 0.1229], ["Sb", 0.375, 0.375, 0.1229], ["Sb", 0.125, 0.625, 0.1229], ["Sb", 0.375, 0.875, 0.1229], ["Sb", 0.625, 0.125, 0.1229], ["Sb", 0.875, 0.375, 0.1229], ["Sb", 0.625, 0.625, 0.1229], ["Sb", 0.875, 0.875, 0.1229], ["Ga", 0.9973, 0.0019, 0.0839], ["Ga", 0.2519, 0.2533, 0.0823], ["Ga", 0.0038, 0.4986, 0.0823], ["Ga", 0.2549, 0.7427, 0.0805], ["Ga", 0.5033, 0.9983, 0.081], ["Ga", 0.7557, 0.2421, 0.0822], ["Ga", 0.4975, 0.5012, 0.0793], ["Ga", 0.7456, 0.7496, 0.0825], ["Sb", 0.1272, 0.3746, 0.0402], ["Sb", 0.3873, 0.1385, 0.0418], ["Sb", 0.127, 0.8825, 0.0453], ["Sb", 0.3702, 0.6212, 0.0334], ["Sb", 0.6279, 0.3626, 0.0426], ["Sb", 0.8735, 0.1114, 0.0392], ["Sb", 0.622, 0.8671, 0.0391], ["Sb", 0.879, 0.6286, 0.0435], ["Ga", 0.01, 0.2341, 0.0036], ["Ga", 0.2249, 0.0417, 0.0122], ["Ga", 0.9872, 0.7767, 0.0069], ["Ga", 0.258, 0.4721, 0.993], ["Ga", 0.534, 0.2279, 0.9968], ["Ga", 0.7742, 0.9615, 0.9982], ["Ga", 0.4724, 0.7753, 0.9949], ["Ga", 0.7404, 0.5069, 0.0085], ["B", 0.0928, 0.6806, 0.4546], ["O", 0.1642, 0.1169, 0.7027], ["B", 0.3337, 0.3053, 0.6377], ["O", 0.5249, 0.8644, 0.506], ["O", 0.0062, 0.4704, 0.9604], ["O", 0.1502, 0.5137, 0.5156], ["O", 0.3412, 0.3369, 0.6025], ["B", 0.3594, 0.4644, 0.4483], ["O", 0.0515, 0.5766, 0.7393], ["O", 0.9923, 0.9744, 0.8332], ["Ca", 0.7463, 0.2636, 0.5055], ["O", 0.1904, 0.5027, 0.9487], ["O", 0.4667, 0.8746, 0.828], ["B", 0.4035, 0.9236, 0.7988], ["O", 0.0262, 0.2091, 0.4758], ["B", 0.7011, 0.8218, 0.5653], ["O", 0.0145, 0.6476, 0.795], ["Ca", 0.2329, 0.3536, 0.9101], ["O", 0.7297, 0.7471, 0.7031], ["O", 0.4388, 0.0018, 0.5969], ["B", 0.6078, 0.7177, 0.4574], ["B", 0.5008, 0.6102, 0.6579], ["B", 0.1923, 0.2216, 0.7145], ["O", 0.2852, 0.9141, 0.8083], ["O", 0.9066, 0.692, 0.7218], ["B", 0.2196, 0.0226, 0.7057], ["O", 0.9104, 0.5567, 0.5529], ["O", 0.9811, 0.1289, 0.9026], ["B", 0.6325, 0.0631, 0.4626], ["O", 0.6223, 0.827, 0.4532], ["B", 0.6214, 0.643, 0.9622], ["O", 0.2036, 0.2424, 0.4539], ["O", 0.1583, 0.9275, 0.7041], ["O", 0.9002, 0.9612, 0.9214], ["B", 0.2486, 0.3606, 0.5837], ["O", 0.0618, 0.305, 0.8924], ["B", 0.0223, 0.8708, 0.8209], ["B", 0.7789, 0.1075, 0.57], ["O", 0.501, 0.0483, 0.8546], ["O", 0.3608, 0.3885, 0.422], ["B", 0.4577, 0.0415, 0.5639], ["O", 0.5284, 0.89, 0.8882], ["O", 0.0735, 0.0058, 0.9414], ["O", 0.9211, 0.301, 0.7007], ["O", 0.5204, 0.5243, 0.8784], ["B", 0.7233, 0.1093, 0.7785], ["B", 0.7643, 0.9474, 0.7445], ["B", 0.8231, 0.3432, 0.6898], ["O", 0.377, 0.7564, 0.7147], ["B", 0.9129, 0.4132, 0.9631], ["B", 0.7781, 0.5408, 0.9302], ["B", 0.5666, 0.7465, 0.5205], ["O", 0.8064, 0.7985, 0.5782], ["O", 0.3404, 0.8147, 0.517], ["B", 0.9684, 0.6749, 0.8267], ["B", 0.4196, 0.8937, 0.5198], ["O", 0.79, 0.0211, 0.7707], ["O", 0.7485, 0.6733, 0.864], ["O", 0.7275, 0.0744, 0.5973], ["O", 0.6145, 0.2935, 0.6639], ["O", 0.1233, 0.1363, 0.987], ["B", 0.0257, 0.7016, 0.9387], ["Ca", 0.4992, 0.5186, 0.5167], ["O", 0.6758, 0.9903, 0.4865], ["O", 0.1473, 0.3556, 0.5999], ["O", 0.6266, 0.6526, 0.4275], ["B", 0.4296, 0.3634, 0.9499], ["O", 0.9409, 0.9048, 0.4417], ["B", 0.6255, 0.3189, 0.7011], ["O", 0.0874, 0.7553, 0.717], ["O", 0.3708, 0.9228, 0.9217], ["B", 0.0143, 0.6758, 0.7272], ["B", 0.0226, 0.3033, 0.6872], ["O", 0.2561, 0.0242, 0.9621], ["O", 0.0968, 0.6408, 0.4212], ["O", 0.0849, 0.4624, 0.7893], ["B", 0.5617, 0.2106, 0.5789], ["O", 0.4057, 0.9901, 0.5354], ["O", 0.6437, 0.9035, 0.5801], ["B", 0.9233, 0.7994, 0.4491], ["B", 0.0648, 0.2051, 0.9058], ["B", 0.4791, 0.9448, 0.9167], ["B", 0.0846, 0.5307, 0.9432], ["O", 0.9566, 0.4631, 0.4461], ["O", 0.7457, 0.5667, 0.6819], ["B", 0.6504, 0.3908, 0.5537], ["O", 0.6697, 0.1605, 0.452], ["O", 0.5856, 0.4678, 0.5751], ["B", 0.6815, 0.9655, 0.6111], ["Ca", 0.4443, 0.2338, 0.757], ["O", 0.6896, 0.609, 0.9341], ["O", 0.4755, 0.3342, 0.8657], ["O", 0.9708, 0.7855, 0.8356], ["O", 0.0453, 0.1698, 0.8217], ["O", 0.2694, 0.4949, 0.4668], ["O", 0.4124, 0.4169, 0.9179], ["B", 0.4231, 0.0332, 0.6935], ["O", 0.838, 0.3288, 0.8272], ["O", 0.7358, 0.3232, 0.7106], ["O", 0.3241, 0.6145, 0.5156], ["O", 0.6365, 0.2763, 0.5637], ["B", 0.2908, 0.3825, 0.8221], ["O", 0.8091, 0.4729, 0.9597], ["B", 0.3312, 0.9401, 0.9557], ["O", 0.3286, 0.015, 0.7123], ["O", 0.5175, 0.1319, 0.5564], ["B", 0.6031, 0.5108, 0.6085], ["O", 0.0065, 0.7418, 0.4686], ["O", 0.5208, 0.3055, 0.9557], ["O", 0.9238, 0.5993, 0.8485], ["O", 0.5283, 0.2147, 0.6132], ["O", 0.5797, 0.6758, 0.4893], ["B", 0.1393, 0.3203, 0.6346], ["B", 0.8342, 0.8444, 0.6103], ["O", 0.1604, 0.1735, 0.925], ["B", 0.9849, 0.0328, 0.9212], ["B", 0.1669, 0.4102, 0.528], ["O", 0.7738, 0.9125, 0.629], ["O", 0.4255, 0.8639, 0.766], ["B", 0.1567, 0.8353, 0.7231], ["O", 0.1079, 0.2992, 0.711], ["B", 0.7483, 0.273, 0.8245], ["O", 0.1016, 0.3239, 0.521], ["B", 0.8432, 0.4819, 0.5567], ["O", 0.2577, 0.3922, 0.5493], ["O", 0.8379, 0.5365, 0.9006], ["O", 0.3759, 0.8647, 0.4226], ["O", 0.7442, 0.1721, 0.8063], ["B", 0.4985, 0.936, 0.8556], ["B", 0.9148, 0.8683, 0.941], ["O", 0.5832, 0.671, 0.6729], ["B", 0.4903, 0.0069, 0.6296], ["O", 0.2324, 0.2913, 0.6527], ["B", 0.8242, 0.767, 0.7208], ["O", 0.0752, 0.7401, 0.5783], ["O", 0.0646, 0.7072, 0.9726], ["O", 0.9569, 0.7785, 0.9244], ["B", 0.0202, 0.297, 0.498], ["O", 0.6656, 0.7574, 0.5384], ["B", 0.2333, 0.5725, 0.4928], ["B", 0.374, 0.7098, 0.5238], ["O", 0.8278, 0.1413, 0.5431], ["B", 0.358, 0.6439, 0.7059], ["O", 0.6206, 0.1131, 0.985], ["O", 0.8327, 0.742, 0.4419], ["O", 0.3662, 0.8815, 0.984], ["O", 0.2377, 0.3872, 0.8508], ["B", 0.0097, 0.7747, 0.6004], ["O", 0.1067, 0.0884, 0.4332], ["O", 0.4216, 0.2896, 0.6583], ["O", 0.4301, 0.0418, 0.7951], ["B", 0.048, 0.5555, 0.7763], ["O", 0.9234, 0.3558, 0.4968], ["O", 0.5963, 0.9885, 0.6356], ["B", 0.6174, 0.0361, 0.9587], ["B", 0.8306, 0.6093, 0.8704], ["Ca", 0.0074, 0.3588, 0.8355], ["O", 0.055, 0.6114, 0.9195], ["O", 0.4762, 0.7007, 0.5402], ["O", 0.5459, 0.3313, 0.7236], ["O", 0.7772, 0.4032, 0.5605], ["O", 0.3439, 0.363, 0.9739], ["B", 0.0176, 0.0751, 0.8269], ["O", 0.3364, 0.3766, 0.7921], ["O", 0.3011, 0.5798, 0.7265], ["B", 0.1499, 0.0876, 0.951], ["Ca", 0.5858, 0.6874, 0.8848], ["B", 0.6046, 0.0482, 0.731], ["O", 0.6337, 0.6031, 0.9953], ["Ca", 0.2198, 0.4323, 0.7445], ["O", 0.2803, 0.2511, 0.732], ["B", 0.2082, 0.8728, 0.7881], ["B", 0.754, 0.4941, 0.6544], ["O", 0.5439, 0.7188, 0.9538], ["O", 0.6323, 0.4032, 0.5171], ["O", 0.8045, 0.3343, 0.4485], ["B", 0.4748, 0.0981, 0.8228], ["O", 0.6513, 0.3063, 0.8416], ["O", 0.5098, 0.0693, 0.7134], ["O", 0.4009, 0.6107, 0.6729], ["O", 0.7073, 0.5125, 0.6217], ["Ca", 0.0331, 0.6583, 0.5254], ["O", 0.91, 0.31, 0.9742], ["O", 0.6304, 0.123, 0.7572], ["O", 0.0409, 0.3146, 0.651], ["O", 0.7021, 0.9665, 0.9558], ["O", 0.4191, 0.0234, 0.6577], ["O", 0.4598, 0.5137, 0.4553], ["B", 0.686, 0.6604, 0.6853], ["B", 0.5451, 0.2836, 0.8428], ["B", 0.479, 0.4302, 0.8864], ["O", 0.6707, 0.9611, 0.7245], ["O", 0.4957, 0.2073, 0.819], ["O", 0.8898, 0.865, 0.9777], ["B", 0.5246, 0.2688, 0.6452], ["B", 0.1144, 0.1772, 0.4544], ["O", 0.9404, 0.8146, 0.6229], ["O", 0.8348, 0.8624, 0.7397], ["O", 0.2368, 0.8298, 0.7529], ["O", 0.8187, 0.4057, 0.6593], ["O", 0.1723, 0.6662, 0.4801], ["B", 0.8948, 0.3865, 0.4609], ["O", 0.515, 0.5506, 0.6269], ["B", 0.5918, 0.9132, 0.4762], ["O", 0.5344, 0.0052, 0.4531], ["O", 0.5243, 0.0207, 0.9384], ["O", 0.1002, 0.8647, 0.7948], ["B", 0.3572, 0.8149, 0.7439]]}, "definitions": "The barrier for holes is the channel's valence edge less the insulator's, and that for electrons is the insulator's conduction edge less the channel's. By our own rule, the glass's valence edge passes over one filled level for every 20 anions, which in oxides usually puts it 0.2 to 0.7 eV under the highest, and with nitrogen can put it further. Its conduction edge passes over up to as many empty levels that are spread over fewer than ten atoms.", "run_times": ["r²SCAN and HSE06 on the channel's crystal in our DFT code (8 atoms): 64 s on 16 vCPUs (AMD EPYC).", "melt, quench and vibrations of the glass with PET-MAD, 6 runs (130 atoms): 1,151 to 3,018 s each on 4 vCPUs (AMD EPYC, Intel Xeon).", "r²SCAN relaxation of the glass in our DFT code, 6 runs (130 atoms): 598 to 2,719 s each on 16 vCPUs (AMD EPYC, Intel Xeon).", "levels of the glass in our DFT code, once with HSE06 and twice with dielectric-dependent PBE0, 6 runs (130 atoms): 242 to 724 s each on 16 vCPUs (AMD EPYC, Intel Xeon).", "melt and quench of the insulator on the channel with PET-MAD, 10 runs (296 atoms): 656 to 1,922 s each on 16 vCPUs (AMD EPYC, Intel Xeon).", "r²SCAN relaxation of the stack in our DFT code, 10 runs (296 atoms): 327 to 1,690 s each on 16 vCPUs (AMD EPYC, Intel Xeon)."]}